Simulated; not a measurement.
{"formula": "ZrV6P4", "space_group": "P-6m2", "property": "surface energy and work function", "of": {"face": "(2 0 -2 1)", "terminations": ["VP, with 3 V at 0.48 Å beneath it as cut", "P, with 2 P at 0.20 Å beneath it as cut"]}, "method": {"name": "r²SCAN on a slab", "program": "dft", "known_error": "In our r²SCAN tests on four faces of Fe and Ni, work functions were 0.25 to 1.0 eV too low, and Fe's mean surface energy matched measurement; other magnets' are untested."}, "notes": ["The slab was started in the crystal's magnetic order, and no other was tried at the face.", "The surface stress is rough: in our test on one face of a metal, it went from 0.8 to 1.9 N/m with the mesh and the thickness.", "The moments are sizes, for each element's outermost atoms, however deep those lie. Each is within a sphere whose radius is about 0.4 of its atom's shortest bond, so a change in that bond at the face changes the value by that alone.", "The cut breaks 24.2 V–V (2.75 to 3.29 Å), 18.2 V–P (2.33 to 2.50 Å), 4.5 Zr–P (2.81 Å), 4.5 Zr–V (3.02 Å) and 1.5 Zr–Zr (3.29 Å) bonds per nm², for the two new faces together.", "The slab's two sides differ, so its energy and stress are their means, and any pair of numbers is in the order of the terminations.", "The slab is bare and stoichiometric. A learned potential (PET-OMat) chose its cut and starting positions, from which r²SCAN relaxed it, with its middle held. A reconstruction may have been missed, and no other thickness was tried.", "The remaining notes are on the crystal's structure and ground state.", "r²SCAN can give a metal moments that are too large, or that the real one lacks, and can choose the wrong order."], "values": {"mean_surface_energy_J_per_m2": 1.86, "work_function_eV": [3.94, 4.44], "mean_tensile_surface_stress_averaged_over_directions_N_per_m": 1.1, "outer_atoms_move_out_from_slab_middle_A": [{"P": 0.26, "V": -0.05}, {"P": 0.0}], "moment_within_spheres_of_topmost_atoms_μB": [{"V": 1.2}, {"V": 1.07}], "their_moment_within_spheres_in_the_crystal_μB": [{"V": 0.89}, {"V": 0.39}]}, "structure": {"cell": {"a": 7.257, "c": 3.286}, "sites": [["Zr", "1a", 0, 0, 0], ["V", "3j", 0.5323, 0.4677, 0], ["V", "3k", 0.2019, 0.7981, 0.5], ["P", "1c", "1/3", "2/3", 0], ["P", "3k", 0.819, 0.181, 0.5]], "relaxed_in": "r²SCAN", "starting_structure": "a calculated one, made by putting other elements into a structure from the Materials Project or the Crystallography Open Database and relaxing it with the learned potential PET-OMat", "slab": {"atoms": 55, "thickness_A": 11.4, "surface_cell": {"a": 7.26, "b": 9.79, "gamma": 68.2}}}, "ground_state": {"method": "r²SCAN", "program": "dft", "energy_above_hull_meV_per_atom": 48, "magnetic_order": "ferrimagnetic"}, "run_times": {"this_property": ["The learned potential PET-OMat, first guess at the structure, which DFT may not use (11 atoms): 9 s on 4 vCPUs (AMD EPYC).", "The learned potential PET-OMat, screening and relaxations of candidate slabs, 3 runs (at most 96 atoms): from 56 s (1 face) to 2.9 min (9 faces) on 16 vCPUs, summing to 4.9 min.", "r²SCAN relaxation in a fixed cell, 3 runs (spin-polarised, cell with vacuum): from 84 s (22 atoms, 55 k-points, 5 steps) to 6.1 min (55 atoms, 25 k-points, 6 steps) on 16 vCPUs (Intel Xeon), summing to 9.5 min.", "r²SCAN single point, 6 runs (spin-polarised): from 84 s (11 atoms, 1,496 k-points) to 8.4 min (55 atoms, 64 k-points, cell with vacuum) on 16 vCPUs (Intel Xeon), summing to 21 min.", "Together these used 9.4 vCPU-hours.", "These runs were for 3 cuts of its faces together."]}}